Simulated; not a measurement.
{"formula": "Cs3NbTe2S2", "space_group": "Fmm2", "property": "band gap under pressure", "method": {"name": "r²SCAN+rVV10, from cells of slightly less and more volume with the shape and atoms relaxed, at 0 K", "program": "dft", "known_error": "In our tests of r²SCAN on nine mostly stiff crystals without moments, the gap's dE/d ln V was on average 1.0 eV from the measured one and its dE/dP 7 meV per GPa, though a soft crystal's error per GPa can be many times that."}, "notes": ["The slopes leave out spin–orbit coupling, which can change them.", "The remaining notes are on the crystal's structure and ground state.", "The gap in r²SCAN+rVV10 is typically 20 to 30% too narrow, by our tests.", "With spin–orbit coupling a gap in r²SCAN+rVV10 is usually too narrow, so it needn't be nearer the real one than the gap without."], "caution": "Some of these results are doubtful; see the notes after them.", "values": {"gap_slope_with_pressure_meV_per_GPa": -19.2, "gap_slope_with_log_volume_eV": 0.28, "least_direct_gap_slope_with_log_volume_eV": 0.04, "hydrostatic_bulk_modulus_GPa": 14.4}, "structure": {"cell": {"a": 11.641, "b": 12.878, "c": 9.029}, "sites": [["Cs", "4a", 0, 0, 0], ["Cs", "8b", 0.25, 0.25, 0.1105], ["Nb", "4a", 0, 0, 0.5251], ["Te", "8c", 0, 0.1716, 0.3611], ["S", "8d", 0.1567, 0, 0.6705]], "relaxed_in": "r²SCAN+rVV10", "starting_structure": "a calculated one, made by putting other elements into a structure from the Materials Project or the Crystallography Open Database and relaxing it with the learned potential PET-OMat"}, "ground_state": {"method": "r²SCAN+rVV10", "program": "dft", "energy_above_hull_meV_per_atom": 47, "band_gap_eV": 1.98, "band_gap_with_spin_orbit_eV": 1.86, "magnetic_order": "none"}, "notes_on_the_results": {"notes": ["With 2% less and more volume (steps of 0.02 in ln V), and the shape and atoms relaxed, the pressure changes by +0.30 and −0.27 GPa, which is a bulk modulus of 14.4 GPa. Each 1% of volume changes a by 0.26%, b by 0.35% and c by 0.39%.", "The r²SCAN+rVV10 gap changes by −6 meV when squeezed and by +5 meV when stretched, so dE/d ln V is 0.28 eV and dE/dP is −19.2 meV per GPa.", "The least direct gap changes by −2 meV when squeezed and by 0 meV when stretched, so its dE/d ln V is 0.04 eV and its dE/dP is −3.1 meV per GPa. The two sides differ, so that slope is rough.", "A slope of under 1 eV in the volume is within the method's error, so even its sign is unsure."]}, "run_times": {"this_property": ["r²SCAN+rVV10 relaxation in a fixed cell, 8 runs (8 atoms, 5×5×5 k-mesh): from 7 s (1 step) to 25 s (4 steps) on 16 vCPUs, summing to 2.0 min.", "r²SCAN+rVV10 single point with band energies, 3 runs (8 atoms, bands at 20 k-points): from 17 s (3×3×3 k-mesh) to 24 s (32 k-points) on 4 vCPUs (Intel Xeon), summing to 63 s.", "Together these used 36 vCPU-minutes."]}}